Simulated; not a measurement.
{"material": "amorphous Co₈₆Zr₈B₆", "nominal_atomic_percent": {"B": 6.0, "Co": 86.0, "Zr": 8.0}, "how_its_cells_were_made": "The learned potential PET-OMat-S 1.0 cooled 4 melts of about 100 atoms (starting temperature 2900 to 3500 K) at 79 to 97 K/ps, with its pressure corrected to DFT's, to 45% of their starting temperature, and then to 300 K in a few ps. VASP, in r²SCAN at one k-point, with collinear spin from a ferromagnetic start, then relaxed each glass's atoms and volume at 0 K. So fast a quench leaves more disorder than a real glass has, and the composition may really crystallise or unmix.", "cell": "Number 1 of 4. One cell's values scatter about the glass's.", "atoms_in_the_cell": {"B": 6, "Co": 86, "Zr": 8}, "structure": {"method": "A learned potential's quench, relaxed in r²SCAN by VASP.", "cubic_cell_side_angstrom": 10.469, "positions_angstrom": {"B": [[1.2, 8.28, 6.37], [6.68, 8.16, 7.32], [9.2, 1.03, 7.29], [9.42, 2.7, 0.41], [1.48, 7.57, 10.04], [6.4, 7.36, 0.09]], "Co": [[6.38, 5.1, 10.32], [9.66, 4.82, 2.24], [3.97, 5.4, 7.48], [9.26, 7.47, 1.72], [2.15, 7.63, 4.77], [8.3, 1.07, 0.37], [9.17, 3.0, 4.27], [6.95, 7.81, 3.62], [0.97, 8.34, 1.39], [2.04, 6.35, 6.71], [3.81, 4.5, 1.96], [1.99, 5.24, 8.9], [5.33, 1.78, 8.11], [3.49, 3.17, 8.43], [8.69, 5.2, 5.84], [3.79, 2.16, 2.12], [7.27, 6.19, 1.76], [0.71, 7.52, 8.23], [10.09, 9.32, 6.96], [6.1, 3.89, 1.83], [7.48, 4.59, 3.77], [2.22, 3.88, 6.59], [8.57, 7.36, 7.73], [3.1, 6.71, 2.69], [4.39, 10.44, 1.49], [0.78, 0.82, 7.6], [7.13, 2.86, 9.82], [7.66, 5.07, 8.24], [4.08, 4.9, 9.87], [2.88, 3.25, 4.2], [3.29, 7.47, 8.97], [5.39, 5.96, 3.12], [0.49, 3.92, 0.05], [2.77, 9.09, 3.06], [8.23, 7.97, 5.52], [2.37, 6.03, 0.59], [7.85, 9.89, 6.82], [3.1, 8.52, 0.69], [10.15, 2.88, 6.56], [9.71, 8.34, 9.95], [4.13, 7.65, 6.69], [6.27, 1.48, 1.79], [10.28, 7.01, 5.85], [7.4, 0.88, 8.43], [2.0, 0.23, 1.32], [1.18, 1.97, 5.15], [5.23, 3.86, 4.05], [5.39, 10.05, 3.61], [5.81, 0.74, 6.07], [7.55, 10.2, 4.44], [1.5, 4.66, 2.2], [4.91, 2.76, 0.05], [4.58, 3.33, 6.2], [2.52, 9.31, 7.52], [3.58, 5.5, 4.96], [5.94, 0.52, 10.12], [4.72, 6.53, 0.77], [5.09, 8.82, 10.14], [10.01, 10.12, 1.2], [5.17, 9.6, 7.87], [0.5, 1.37, 10.25], [5.66, 4.08, 8.28], [4.47, 7.74, 4.34], [9.47, 0.86, 5.3], [5.79, 6.88, 8.63], [1.29, 2.83, 8.49], [6.93, 2.04, 3.99], [1.48, 10.15, 5.52], [0.06, 6.2, 0.14], [9.33, 2.48, 8.83], [9.45, 10.37, 9.06], [3.8, 9.81, 5.45], [8.73, 0.87, 2.82], [1.23, 9.57, 9.61], [2.54, 3.07, 0.28], [8.66, 4.56, 0.05], [2.65, 0.77, 3.71], [0.75, 6.77, 3.02], [4.65, 1.64, 4.36], [8.87, 6.44, 3.82], [5.07, 8.23, 2.14], [8.15, 6.75, 9.97], [6.0, 8.85, 5.63], [3.2, 1.4, 6.55], [8.22, 2.99, 1.97], [7.3, 8.96, 9.17]], "Zr": [[0.66, 4.78, 4.75], [10.16, 9.12, 3.87], [3.25, 0.65, 9.43], [6.2, 5.99, 5.93], [10.13, 5.06, 8.0], [7.39, 9.31, 1.48], [7.49, 2.89, 6.52], [0.57, 2.17, 2.47]]}}, "density": {"method": "The volume that VASP's r²SCAN gave after the learned potential's quench.", "known_error": "Against 31 measured amorphous metals it was 3% high on average, and its root-mean-square error in a change was 9%.", "g_per_cm3": 8.49}}